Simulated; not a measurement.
{"formula": "Cr3TeO8", "space_group": "P6_3mc", "property": "electric field gradients and quadrupole couplings", "method": {"name": "r²SCAN+U (U = 1 eV on Cr)", "program": "dft", "known_error": "In our tests on 74 crystals, none a known magnet or with a U, 83 quadrupole couplings lay typically 10% from the measured ones, but small ones can be far off, and in four salts with nearly degenerate d orbitals Fe's Mössbauer splittings were mostly 1.6 to 3 times too large."}, "notes": ["The gradients are for atoms at rest. Vzz is the tensor's principal value of largest size. A coupling is the size of eQVzz/h, for the isotope's tabulated quadrupole moment Q (Stone, IAEA, INDC(NDS)-0833, 2021). A site's number counts its element's sites in the structure's order.", "Spin–orbit coupling is left out, which can move the gradients at and beside Te. In our tests it moved some heavy elements' by next to nothing, and Bi's in Bi₂Se₃ by over half.", "The gradients are those of the magnetic state, whose order, uneven filling of the orbitals or slight distortion can give a site a gradient or an asymmetry that the structure's symmetry forbids. Where it makes a site's atoms differ, the largest is given. An NQR line leaves out the hyperfine field of that order, which would split it.", "The remaining notes are on the crystal's structure and ground state.", "In our tests on oxides, the gap in r²SCAN with a U missed measured ones by 0.5 eV on average, and was about as often too wide as too narrow.", "r²SCAN+U can choose the wrong magnetic order, or give one to a crystal that really has none."], "caution": "The crystal's structure or ground state is in some doubt; see the notes after the results.", "values": {"sites": {"Cr": {"Vzz_1e21_V_per_m2": -4.8, "asymmetry": 0.72, "isotope": "53Cr", "quadrupole_coupling_size_MHz": 17.4, "highest_NQR_line_MHz": 9.41}, "Te": {"Vzz_1e21_V_per_m2": -4.59, "asymmetry": 0.0}, "O1": {"Vzz_1e21_V_per_m2": 5.52, "asymmetry": 0.0, "Vzz_axis": "along c", "isotope": "17O", "quadrupole_coupling_size_MHz": 3.41, "highest_NQR_line_MHz": 1.02}, "O2": {"Vzz_1e21_V_per_m2": -2.89, "asymmetry": 0.0, "Vzz_axis": "along c", "isotope": "17O", "quadrupole_coupling_size_MHz": 1.79, "highest_NQR_line_MHz": 0.536}, "O3": {"Vzz_1e21_V_per_m2": 12.3, "asymmetry": 0.66, "Vzz_axis": "towards a neighbouring Te", "isotope": "17O", "quadrupole_coupling_size_MHz": 7.63, "highest_NQR_line_MHz": 2.13}, "O4": {"Vzz_1e21_V_per_m2": 7.75, "asymmetry": 0.64, "Vzz_axis": "at 68° to its shortest bond (to Cr)", "isotope": "17O", "quadrupole_coupling_size_MHz": 4.79, "highest_NQR_line_MHz": 1.35}}}, "structure": {"cell": {"a": 5.877, "c": 9.05}, "sites": [["Cr", "6c", 0.1706, 0.8294, 0], ["Te", "2b", "1/3", "2/3", 0.2774], ["O", "2a", 0, 0, 0.0806], ["O", "2b", "1/3", "2/3", 0.8953], ["O", "6c", 0.1721, 0.8279, 0.3845], ["O", "6c", 0.4782, 0.5218, 0.131]], "relaxed_in": "r²SCAN+U (U = 1 eV on Cr)", "starting_structure": "a calculated one from the Alexandria database"}, "ground_state": {"method": "r²SCAN+U", "program": "dft", "energy_above_hull_meV_per_atom": 111, "magnetic_order": "ferromagnetic", "kind_of_order_is_decided_in_this_method": false}, "notes_on_the_results": {"notes": ["By Löwdin's projections, O1's p orbital along the axis of Vzz holds 1.50 electrons, and the two across it 1.67 each on average; O3's p orbital along the axis of Vzz holds 1.48 electrons, and the two across it 1.80 each on average; O4's p orbital along the axis of Vzz holds 1.53 electrons, and the two across it 1.72 each on average. These counts move charge from anions to cations, so they compare only between sites with like neighbours, and to about 0.03 electron. In our tests such counts followed large changes of a gradient, but not always those of about 10%.", "The remaining notes are on the crystal's structure and ground state.", "The magnetic order is undecided, since the lowest states are too close to rank with confidence."]}, "run_times": {"this_property": ["r²SCAN+U single point with electric field gradients (24 atoms, 196 k-points, spin-polarised): 31 s on 16 vCPUs (AMD EPYC).", "r²SCAN+U single point (24 atoms, 196 k-points, spin-polarised): 38 s on 16 vCPUs (AMD EPYC).", "Together these used 18 vCPU-minutes."]}}